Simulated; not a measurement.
{"material": "Sc₃CoC₄ on CdSe(10-10)", "family": "metallic compounds on III–V and II–VI semiconductors", "design": {"semiconductor": "CdSe", "face": "(10-10)", "contact": "Sc3CoC4"}, "name": "Sc₃CoC₄ on CdSe(10-10)", "semiconductor": "CdSe", "semiconductor_face": "(10-10)", "contact": "Sc3CoC4", "contact_structure": "relaxed from COD 4109719", "contact_space_group": "Immm", "spin": "none, so any magnetic order is left out", "terminating_element": null, "segregated_element": null, "method": "Periodic cells of alternating semiconductor and contact, each with two interfaces and its own orientation of the contact, which takes the strain. The learned potential PET-MAD chose each cell's endings and arrangement. Our DFT code then relaxed all but the semiconductor's middle in r²SCAN (PAW, 480 eV). A barrier joins r²SCAN's Fermi level to the bulk's HSE06 band edges through the electrostatic potential in that middle, with spin–orbit coupling in the valence edge. It and the interface energy are means of the cell's two interfaces. The interface energy is against the bulk semiconductor and the strained contact, whose strain energy is the learned potential's, at the chemical potentials given, which are in the middle of any range that is left free, and against the pure element for any added atoms. That with no reservoir has each cell at the potentials that favour it least, of those that the two crystals allow. A relaxation has settled once its forces are under 0.12 eV/Å and the next step promises under 0.03 eV, or once they are under 0.35 eV/Å and two steps have gained under 0.03 eV.", "check_against_measurements": {"summary": "This method failed its comparison with measurements on such contacts. Against 47 published barriers of cleanly laid contacts on III–V crystals, nearly all pure metals and two on an antimony-covered face, it was 0.30 eV off (root mean square), and 0.19 eV too low on average. The difference between two contacts on one crystal was 0.22 eV off, which is worse than the 0.17 eV of predicting none, though the difference between two semiconductors under one metal did beat that. These compounds, the ordered alloys and interface energies are unchecked. So these values are this method's, and aren't known to be a real contact's.", "properties": {}}, "notes": ["every interface is clean and at 0 K; the search lets the outer 3 to 4 Å of each crystal mix, which for a reactive metal can take up most or all of the contact, as that may be only 11 Å thick", "the search is short and can miss the lowest arrangement, and the barriers have no image lowering or band bending", "the k-mesh is shifted to leave out the zone's centre, so states at a band's very edge aren't sampled; a negative barrier means that the Fermi level lies in the band, and its size is rough", "VASP supplied the band edges' small steps from the k-mesh to the true extrema, and the spin–orbit shift", "the comparison with measurements above has no II–VI crystal; in a separate one, electron barriers on ZnS, ZnTe and CdTe were nearly 0.4 eV too low"], "caution": "Some of these results are doubtful; see the notes after them.", "electron_barrier_eV": 0.11, "hole_barrier_eV": 1.3, "hse06_band_gap_eV": 1.41, "interface_energy_J_per_m2": -1.06, "interface_energy_with_no_reservoir_J_per_m2": 0.61, "values_are": "means over the cells", "cells_without_a_result": 0, "barrier_standard_error_eV": 0.21, "barrier_standard_error_is": "from the difference between a cell's two interfaces", "chemical_potentials_against_the_elements_eV": {"Cd": -0.76, "Se": -0.76, "Sc": -0.54, "Co": -1.63, "C": -0.41}, "cells": [{"contact_face": "(001)", "contact_strains_percent": [3.3, 0.7], "area_angstrom2": 61.6, "formula": "C32Cd25Co8Sc33Se29", "electron_barrier_eV": 0.11, "hole_barrier_eV": 1.3, "interface_energy_J_per_m2": -1.06, "rough_electron_barriers_at_the_semiconductors_upper_and_lower_faces_from_the_field_in_its_middle_eV": [0.32, -0.1], "depth_of_the_deepest_atom_whose_bonding_differs_from_the_bulks_angstrom": 3.7, "k_mesh": [4, 4, 1], "largest_force_eV_per_angstrom": 0.087, "relaxation_settled": true, "thickest_mixed_layer_angstrom": 2.3, "contact_atoms": 73, "contact_atoms_over_3.6_angstrom_from_the_semiconductors": 56, "structure_from_the_learned_potential": {"lattice_angstrom": [[4.346, 7.089, 0.0], [-4.346, 7.089, 0.0], [2.159, 0.19, 39.71]], "species": ["C", "C", "C", "C", "C", "C", "C", "C", "Sc", "Sc", "Sc", "Sc", "Sc", "Sc", "Sc", "Sc", "Se", "Se", "Se", "Se", "Cd", "Cd", "Cd", "Cd", "Se", "Se", "Cd", "Se", "Cd", "Se", "Cd", "Se", "Cd", "Se", "Cd", "Se", "Cd", "Se", "Cd", "Se", "Cd", "Se", "Cd", "Se", "Cd", "Se", "Cd", "Se", "Cd", "Se", "Cd", "Se", "Cd", "Se", "Cd", "Se", "Cd", "Se", "Se", "Se", "Cd", "Cd", "Cd", "Cd", "Cd", "Sc", "Se", "Se", "Se", "Se", "Se", "Sc", "Sc", "Sc", "Sc", "Sc", "Sc", "Sc", "Sc", "C", "C", "C", "C", "C", "C", "C", "C", "Co", "Co", "Co", "Co", "Sc", "Sc", "Sc", "Sc", "C", "C", "C", "C", "C", "C", "C", "C", "Sc", "Sc", "Sc", "Sc", "Sc", "Sc", "Sc", "Sc", "C", "C", "C", "C", "C", "C", "C", "C", "Co", "Co", "Co", "Co", "Sc", "Sc", "Sc", "Sc"], "cartesian_positions_angstrom": [[-2.904, 4.81, -14.93], [1.442, 4.809, -14.929], [-1.439, 4.812, -14.927], [2.908, 4.812, -14.926], [1.445, 8.354, -14.92], [2.906, 8.356, -14.918], [-1.44, 8.356, -14.918], [-2.902, 8.354, -14.92], [0.005, 13.682, -14.4], [0.004, 6.593, -14.4], [0.005, 10.121, -14.388], [0.003, 3.032, -14.388], [2.174, 4.837, -12.732], [-2.172, 4.838, -12.731], [2.175, 8.331, -12.682], [-2.171, 8.333, -12.684], [-0.002, 13.662, -11.82], [-0.0, 6.573, -11.82], [0.001, 10.176, -11.809], [-0.012, 3.087, -11.809], [-2.174, 9.326, -9.814], [2.172, 9.327, -9.812], [2.174, 7.076, -8.232], [-2.172, 7.077, -8.227], [2.17, 4.43, -8.248], [-2.176, 4.43, -8.247], [-0.002, 3.585, -6.896], [-0.002, 0.878, -6.901], [-0.002, 10.674, -6.896], [-0.001, 7.966, -6.901], [0.0, 14.177, -4.391], [0.0, 11.513, -4.391], [0.0, 7.088, -4.391], [0.0, 4.424, -4.391], [-2.173, 10.633, -3.136], [-2.173, 7.968, -3.136], [2.173, 10.633, -3.136], [2.173, 7.968, -3.136], [-2.173, 7.088, -0.627], [-2.173, 4.424, -0.627], [2.173, 7.088, -0.627], [2.173, 4.424, -0.627], [0.0, 10.633, 0.627], [0.0, 7.968, 0.627], [0.0, 3.544, 0.627], [0.0, 0.879, 0.627], [0.0, 7.088, 3.136], [0.0, 4.424, 3.136], [0.0, 14.177, 3.136], [0.0, 11.513, 3.136], [2.173, 10.633, 4.391], [2.173, 7.968, 4.391], [-2.173, 10.633, 4.391], [-2.173, 7.968, 4.391], [2.074, 7.052, 6.849], [2.163, 4.382, 6.893], [-2.058, 7.106, 6.936], [-2.146, 4.444, 6.921], [0.065, 8.259, 8.101], [-0.044, 0.736, 8.178], [0.02, 3.453, 8.266], [0.067, 11.002, 8.62], [1.962, 4.69, 10.026], [-1.771, 4.192, 10.289], [1.02, 7.342, 10.393], [-0.091, 13.828, 10.583], [-1.954, 6.854, 10.902], [-0.176, 1.466, 12.747], [-0.188, 12.086, 12.789], [0.147, 8.659, 12.824], [0.137, 4.92, 12.862], [-2.129, 6.773, 13.615], [2.112, 6.774, 13.652], [2.184, 10.364, 13.72], [-2.176, 10.282, 13.74], [-0.008, 1.427, 15.361], [-0.008, 12.115, 15.381], [0.001, 8.545, 15.394], [-0.001, 5.0, 15.415], [-2.902, 6.77, 15.893], [-1.449, 6.776, 15.902], [2.889, 6.776, 15.907], [-1.447, 3.212, 15.914], [1.433, 6.774, 15.918], [1.434, 10.333, 15.915], [-1.448, 10.325, 15.92], [1.431, 3.2, 15.921], [-0.006, 10.325, 17.409], [-0.005, 13.869, 17.404], [-0.007, 3.209, 17.41], [-0.007, 6.782, 17.414], [2.17, 4.998, 17.434], [2.17, 8.55, 17.429], [-2.182, 4.999, 17.427], [-2.182, 8.546, 17.425], [1.433, 10.318, 18.856], [-2.913, 6.771, 18.854], [1.433, 3.224, 18.858], [1.433, 6.773, 18.856], [-1.448, 10.317, 18.858], [2.898, 6.774, 18.856], [-1.449, 3.228, 18.857], [-1.45, 6.773, 18.856], [-0.006, 12.094, 19.623], [-0.006, 1.458, 19.626], [-0.006, 5.002, 19.62], [-0.006, 8.55, 19.622], [-2.181, 10.321, 21.078], [2.165, 6.776, 21.08], [2.165, 10.322, 21.078], [-2.18, 6.776, 21.08], [-0.741, 12.09, 21.845], [-0.741, 1.457, 21.847], [-0.741, 5.001, 21.844], [-0.74, 8.546, 21.846], [0.721, 5.003, 21.844], [0.721, 8.549, 21.847], [0.721, 12.092, 21.846], [0.722, 1.459, 21.848], [2.164, 4.999, 23.286], [2.164, 8.554, 23.285], [-2.182, 4.999, 23.285], [-2.182, 8.554, 23.285], [-0.009, 6.775, 23.28], [-0.009, 10.32, 23.283], [-0.01, 13.863, 23.28], [-0.01, 3.231, 23.281]]}, "structure_relaxed_in_r2scan": {"lattice_angstrom": [[4.346, 7.089, 0.0], [-4.346, 7.089, 0.0], [2.16, 0.209, 39.686]], "species": ["C", "C", "C", "C", "C", "C", "C", "C", "Sc", "Sc", "Sc", "Sc", "Sc", "Sc", "Sc", "Sc", "Se", "Se", "Se", "Se", "Cd", "Cd", "Cd", "Cd", "Se", "Se", "Cd", "Se", "Cd", "Se", "Cd", "Se", "Cd", "Se", "Cd", "Se", "Cd", "Se", "Cd", "Se", "Cd", "Se", "Cd", "Se", "Cd", "Se", "Cd", "Se", "Cd", "Se", "Cd", "Se", "Cd", "Se", "Cd", "Se", "Cd", "Se", "Se", "Se", "Cd", "Cd", "Cd", "Cd", "Cd", "Sc", "Se", "Se", "Se", "Se", "Se", "Sc", "Sc", "Sc", "Sc", "Sc", "Sc", "Sc", "Sc", "C", "C", "C", "C", "C", "C", "C", "C", "Co", "Co", "Co", "Co", "Sc", "Sc", "Sc", "Sc", "C", "C", "C", "C", "C", "C", "C", "C", "Sc", "Sc", "Sc", "Sc", "Sc", "Sc", "Sc", "Sc", "C", "C", "C", "C", "C", "C", "C", "C", "Co", "Co", "Co", "Co", "Sc", "Sc", "Sc", "Sc"], "cartesian_positions_angstrom": [[-2.892, 4.794, -14.932], [1.454, 4.795, -14.932], [-1.45, 4.796, -14.931], [2.897, 4.796, -14.931], [1.456, 8.342, -14.922], [2.895, 8.343, -14.921], [-1.451, 8.342, -14.921], [-2.89, 8.341, -14.922], [0.003, 13.661, -14.395], [0.002, 6.572, -14.395], [0.002, 10.108, -14.374], [0.003, 3.019, -14.374], [2.175, 4.832, -12.728], [-2.171, 4.833, -12.728], [2.175, 8.297, -12.69], [-2.171, 8.298, -12.69], [0.002, 13.641, -11.828], [0.002, 6.552, -11.828], [0.002, 10.146, -11.804], [-0.005, 3.057, -11.804], [-2.174, 9.361, -9.791], [2.172, 9.362, -9.791], [2.173, 7.101, -8.25], [-2.173, 7.101, -8.245], [2.172, 4.457, -8.229], [-2.174, 4.457, -8.228], [-0.001, 3.585, -6.897], [-0.001, 0.887, -6.895], [-0.002, 10.674, -6.897], [0.0, 7.976, -6.895], [0.0, 14.177, -4.391], [0.0, 11.513, -4.391], [0.0, 7.088, -4.391], [0.0, 4.424, -4.391], [-2.173, 10.633, -3.136], [-2.173, 7.968, -3.136], [2.173, 10.633, -3.136], [2.173, 7.968, -3.136], [-2.173, 7.088, -0.627], [-2.173, 4.424, -0.627], [2.173, 7.088, -0.627], [2.173, 4.424, -0.627], [0.0, 10.633, 0.627], [0.0, 7.968, 0.627], [0.0, 3.544, 0.627], [0.0, 0.879, 0.627], [0.0, 7.088, 3.136], [0.0, 4.424, 3.136], [0.0, 14.177, 3.136], [0.0, 11.513, 3.136], [2.173, 10.633, 4.391], [2.173, 7.968, 4.391], [-2.173, 10.633, 4.391], [-2.173, 7.968, 4.391], [2.071, 7.051, 6.85], [2.16, 4.383, 6.892], [-2.056, 7.106, 6.937], [-2.13, 4.442, 6.917], [0.061, 8.224, 8.106], [-0.04, 0.693, 8.178], [0.018, 3.412, 8.258], [0.014, 10.944, 8.528], [1.937, 4.465, 10.182], [-1.871, 4.192, 10.23], [1.131, 7.289, 10.409], [-0.067, 13.842, 10.615], [-1.941, 6.851, 10.915], [-0.191, 1.496, 12.743], [-0.246, 12.083, 12.798], [0.155, 8.683, 12.845], [0.171, 4.929, 12.881], [-2.136, 6.776, 13.664], [2.094, 6.8, 13.648], [2.173, 10.4, 13.732], [-2.194, 10.263, 13.729], [0.001, 1.441, 15.35], [-0.003, 12.119, 15.376], [-0.024, 8.56, 15.393], [-0.023, 5.004, 15.417], [-2.901, 6.783, 15.914], [-1.462, 6.787, 15.923], [2.874, 6.787, 15.912], [-1.461, 3.201, 15.931], [1.44, 6.784, 15.922], [1.442, 10.335, 15.934], [-1.464, 10.352, 15.933], [1.439, 3.223, 15.938], [-0.008, 10.319, 17.403], [-0.008, 13.885, 17.393], [-0.009, 3.21, 17.404], [-0.015, 6.797, 17.405], [2.164, 5.01, 17.418], [2.165, 8.551, 17.415], [-2.185, 5.008, 17.425], [-2.186, 8.554, 17.424], [1.435, 10.325, 18.851], [-2.916, 6.78, 18.85], [1.435, 3.234, 18.852], [1.432, 6.78, 18.849], [-1.451, 10.328, 18.85], [2.896, 6.78, 18.847], [-1.451, 3.231, 18.85], [-1.453, 6.78, 18.852], [-0.011, 12.098, 19.607], [-0.011, 1.459, 19.616], [-0.009, 5.006, 19.606], [-0.009, 8.551, 19.615], [-2.183, 10.323, 21.076], [2.163, 6.779, 21.08], [2.163, 10.324, 21.076], [-2.183, 6.779, 21.081], [-0.74, 12.095, 21.836], [-0.741, 1.461, 21.839], [-0.739, 5.005, 21.835], [-0.741, 8.552, 21.838], [0.721, 5.006, 21.835], [0.722, 8.552, 21.838], [0.72, 12.095, 21.836], [0.722, 1.463, 21.84], [2.163, 4.992, 23.282], [2.163, 8.564, 23.286], [-2.183, 4.992, 23.282], [-2.184, 8.565, 23.286], [-0.01, 6.779, 23.267], [-0.01, 10.321, 23.27], [-0.01, 13.868, 23.269], [-0.01, 3.233, 23.27]]}}], "notes_on_the_results": {"notes": ["in cell 1 the two interfaces together are rich in the semiconductor's anions, as the search could choose among a face's endings and add atoms; a real contact with fewer to draw on could have another barrier", "at electron barriers under 0.16 eV the Fermi level is inside r²SCAN's own conduction band, whose electrons may hold the barrier up", "in its cell the two crystals have mixed, so the interface isn't abrupt: the barrier there is that of the mixed layer found, and not of the contact's own crystal and face, and the interface energy includes the heat of that reaction, as far as this thin cell and short search let it go", "the search could add or remove atoms at the chemical potentials given, as if from a reservoir, and the interface energy includes what that gained; had the two crystals been their only source, with pure elements left over, the same cells would give 0.61 J/m², or less if those elements reacted in turn", "the calculated gap is 0.2 to 0.4 eV narrower than the measured one"]}, "run_times": ["structure search with the learned potential PET-MAD, 2 runs (127 to 199 atoms): 1,187 to 1,385 s each on 16 vCPUs (AMD EPYC).", "r²SCAN relaxation in our DFT code (127 atoms): 146 s on 16 vCPUs (Intel Xeon).", "r²SCAN single point in our DFT code (127 atoms): 799 s on 16 vCPUs (AMD EPYC)."]}